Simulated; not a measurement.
{"formula": "Zr3TiRh2", "space_group": "P4mm", "property": "electric field gradients and quadrupole couplings", "method": {"name": "r²SCAN", "program": "dft", "known_error": "In our tests on 74 crystals, 83 quadrupole couplings of various elements lay typically 10% from the measured ones, and within 25% four times in five, though small ones can be far off."}, "notes": ["The gradients are for atoms at rest. Vzz is the tensor's principal value of largest size. A coupling is the size of eQVzz/h, for the isotope's tabulated quadrupole moment Q (Stone, IAEA, INDC(NDS)-0833, 2021). A site's number counts its element's sites in the structure's order."], "values": {"sites": {"Zr1": {"Vzz_1e21_V_per_m2": 1.19, "asymmetry": 0.0, "isotope": "91Zr", "quadrupole_coupling_size_MHz": 5.07, "highest_NQR_line_MHz": 1.52}, "Zr2": {"Vzz_1e21_V_per_m2": 2.2, "asymmetry": 0.0, "isotope": "91Zr", "quadrupole_coupling_size_MHz": 9.34, "highest_NQR_line_MHz": 2.8}, "Zr3": {"Vzz_1e21_V_per_m2": 2.42, "asymmetry": 0.0, "isotope": "91Zr", "quadrupole_coupling_size_MHz": 10.3, "highest_NQR_line_MHz": 3.09}, "Ti": {"Vzz_1e21_V_per_m2": 1.27, "asymmetry": 0.0, "Vzz_axis": "along c", "isotope": "49Ti", "quadrupole_coupling_size_MHz": 7.57, "highest_NQR_line_MHz": 1.62}, "Rh1": {"Vzz_1e21_V_per_m2": -3.09, "asymmetry": 0.0}, "Rh2": {"Vzz_1e21_V_per_m2": -0.81, "asymmetry": 0.0}}}, "structure": {"cell": {"a": 3.239, "c": 10.453}, "sites": [["Zr", "1a", 0, 0, 0], ["Zr", "1a", 0, 0, 0.3192], ["Zr", "1b", 0.5, 0.5, 0.5181], ["Ti", "1b", 0.5, 0.5, 0.8211], ["Rh", "1a", 0, 0, 0.6808], ["Rh", "1b", 0.5, 0.5, 0.159]], "relaxed_in": "r²SCAN", "starting_structure": "a calculated one from the Open Quantum Materials Database"}, "ground_state": {"method": "r²SCAN", "program": "dft", "energy_above_hull_meV_per_atom": 51, "magnetic_order": "none"}, "notes_on_the_results": {"notes": ["At Zr1, Zr2, Zr3, Rh1 and Rh2, a coarser mesh of k-points may change the gradient by up to a quarter, or by 0.04 × 10²¹ V/m² where it is small."]}, "run_times": {"this_property": ["r²SCAN single point with electric field gradients (6 atoms, 3,610 k-points): 17 s on 16 vCPUs (AMD EPYC).", "r²SCAN single point with electric field gradients (6 atoms, 1,600 k-points): 34 s on 4 vCPUs (AMD EPYC).", "Together these used 6.8 vCPU-minutes."]}}